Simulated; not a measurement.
{"title": "A matched pair for the selective deposition of HfO₂: HfCl₄, with SiMe₂(C₂H₄CF₃)(NMe₂) as the inhibitor, on Cu(111) and on HfO₂", "precursor": "HfCl₄ [hafnium tetrachloride]", "inhibitor": "SiMe₂(C₂H₄CF₃)(NMe₂) [(dimethylamino)dimethyl(3,3,3-trifluoropropyl)silane]", "series": ["Selective deposition: HfCl₄ [hafnium tetrachloride], after each inhibitor, on two surfaces. The first is bare Cu(111), and the second is amorphous HfO₂ with 6.7 OH per nm²"], "method": "Plane-wave PAW DFT, on periodic slabs. Learned potentials quenched any glass and proposed the poses and paths, and r²SCAN+rVV10 refined the lowest, so it gives the structures, bond lengths and charges. The other functionals' energies are single points on those structures, with hybrids only where the slab has a gap. A lower pose or path may exist, and only a few sorts of first reaction were searched. On a layer those were up to three sorts at what is left of the surface, and one attack on the inhibitor.", "known_errors": "Such calculations failed our test of whether they predict a measured selectivity. A kinetic rule, which we fixed beforehand, turned their energies into a call of growth on one surface, on the other, or with no selectivity. It was right for 22 of 50 published cases (44%), where always saying “no selectivity” is right for 25. Of the 25 selective cases it got 6 and had 3 backwards, and it called 9 of the other 25 selective. Where all the functionals agreed it was right for 19 of 38. On 24 further cases it got 11, as does that same guess. This tests the slabs, the energies and that rule together, and says nothing of any one energy's accuracy. The simpler comparisons of rates that are given here weren't tested themselves, and neither they nor the methods' agreement should be read as a forecast of whether or where a film grows. Each surface is one small, ideal patch, which is taken to stay as it is. A rate is that of the most reactive site that was found, however scarce, so a face with few such sites can seem as reactive as one with many. Steps, grain boundaries, dirt, later reactions, the precursor's decomposition in the gas and the growth of nuclei are left out, so a ratio of first steps' rates isn't a film's selectivity. This method's transition states missed our check against measurements: r²SCAN+rVV10 put 18 of 19, mostly of small molecules on silicon and metals, lower against the gas than experiments do, and was off by 0.38 eV on average (76% of their mean size, or 3.7 decades in a rate at 250 °C), and rev-vdW-DF2 by 0.30 eV (59%). A second check judged r²SCAN+rVV10's mean errors by pass marks that we fixed beforehand. Its measurements are mostly of small molecules, and its desorptions mostly of weakly bound ones, near 200 K. The 55 free-energy barriers to desorption from metals were 22% off, mostly too high, which passes, but is no better than guessing one value for all (rev-vdW-DF2 was 30% off, mostly too low, and misses). Without Au and Ag r²SCAN+rVV10's error is 32%, which would miss. The 31 on bare oxides and graphite were 18% off, which passes (rev-vdW-DF2 was 29% off, and misses). The 20 prefactors of desorption were 1.5 decades off, mostly too high, which only just passes, but is no better than guessing one value for all. The 16 free-energy barriers to a first reaction on metals were 26% off, mostly too low, which misses (rev-vdW-DF2 was 26% off, mostly too low, and misses). The 14 free-energy barriers to a layer's decomposition on metals were 51% off, mostly too high, which misses, and is no better than guessing one value for all (rev-vdW-DF2 was 50% off, and misses). The worst was four times too high, in a perfect layer that left its fragments no free site, and 3 more layers gave no value. The 10 chances that a precursor reacts at a collision were 4.2 decades off, too high in 8, which misses, and is no better than guessing one value for all (rev-vdW-DF2 was 4.0 decades off, too high in 8, and misses). About half of those references are our estimates from the dose that saturates a face, whereas the calculation is for its best site. The 12 chances that H₂ or CH₄ reacts at a collision with a metal were 1.6 decades off, too high in 12, which passes (rev-vdW-DF2 was 1.0 decades off, too high in 10, and passes). The 43 full layers' densities were 27% off, which misses. On metals the outcome was right for 42 of 43 molecules that react on heating, and 18 of 27 that leave whole, which misses. Another 5 of its slowest cases hadn't ended. No rate was checked for a precursor of Mo, Ru or Hf, on a native oxide, or for any precursor on a layer.", "definitions": "Energies are electronic ones, in eV, with no zero-point term. A binding energy, a top and a reaction energy count from the surface and the molecule apart, and are negative where they lie lower. A reaction's top is its highest saddle, or what stands in for one, and its products may lie higher still. Its barrier is that top above the whole molecule's bound state, as it's given. No barrier was searched between that state and the gas or a path's start, so the desorption barrier is taken as the binding's size. A reaction's values are those of the site where its path was followed, and its product may lie lower at another. A table of the fastest reaction's rates takes each method's own fastest at each temperature. But on a layer each reaction's way in from the gas was followed too, and gives the top where it's the harder step. A layer's loss counts from the intact layer, with any co-reactant apart. It's that of one of the better-held molecules, so a weaker one may go sooner, and the last ones later. A method that has no value for it is given r²SCAN+rVV10's in the fates. Those and the uptakes are a freshly dosed layer's, before any co-reactant. A star marks what is bound to the surface, and ·H a molecule or ligand that has taken up a hydrogen.", "rates": {"about": "Rates are by transition-state theory, from each named method's energies on r²SCAN+rVV10's structures, with a value for each temperature. The spread is the range of the methods' logarithms. rev-vdW-DF2 and optB88-vdW are close kin, so their agreement shows little. Gases are ideal, with their translation, rigid rotation, symmetry number and spin. Calculated vibrations are r²SCAN+rVV10's harmonic ones, of the whole molecule and of the surface's light atoms that it engages. A small imaginary one counts as real, and any under 50 cm⁻¹ is raised to that. Vibrations from the clean face are r²SCAN+rVV10's harmonic ones for the same sort of state without the inhibitor, so they leave out any entropy that crowding takes. Estimated vibrations come from a rule of ours, which turns a gas's rigid motions into soft vibrations and is fitted to calculated ones, so their prefactors are only typical ones. On 919 calculated states, most of them outside that fit, it misses the free energy's thermal part by 12% on average (about 13-fold in a rate at 280 °C), and by far more with bulky ligands, so it's shifted to match a like calculated state where there is one. Every site is taken to cover 0.2 nm², to match the calculated one, to ignore its neighbours and to trap each molecule that strikes it while it's empty. Desorption follows from that by detailed balance. “At once” marks a constant over kT/h, about 10¹³ s⁻¹, where this theory fails and no spread is given. A reaction's rate is how fast an unreacted site is converted for good, if that were its only reaction. A product can fall back until its by-product leaves, or until a further step uses it up, which is assumed to take a second. Only the time that a site spends unreacted is counted, so a rate can exceed that step's. A layer's group that leaves as a molecule counts as lost only once it's in the gas. An H atom that splits off an arriving molecule on a metal is assumed not to return. The rate includes the wait for a molecule, so it can't exceed the collisions, and methods that all reach that limit may still differ on the barrier. Tunnelling, other conformers and a weakly bound molecule's free gliding are left out, so the spread isn't the whole error. These are single steps on an ideal face, and not rates of growth.", "celsius": [150, 250, 350], "pressures_Pa": {"precursor": 10, "inhibitor": 100}}, "surfaces": {"Cu(111)": {"is": "bare Cu(111)", "work_function_eV": {"r²SCAN+rVV10": 4.93}}, "HfO₂": {"is": "amorphous HfO₂ with 6.7 OH per nm²", "note": "This is one patch of 1.2 nm² of one glass, whose sites differ from each other and from other patches'.", "slab's_band_edges_from_the_vacuum_eV": {"r²SCAN+rVV10": {"highest_filled": -5.69, "lowest_empty": -1.4}, "HSE06-D3(BJ)": {"highest_filled": -6.39, "lowest_empty": -1.07}}}}, "precursor_on_the_clean_surfaces": {"Cu(111)": {"cell": "0.88 nm², 64 atoms before the gas, 4×4 k-points and 510 eV", "whole_molecule": {"held_by": "4 bonds between its Hf and the face's Cu and 3 bonds between its Cl and the face's Cu", "shortest_distances_Å": {"its Hf to the face's Cu": 2.51, "its Cl to the face's Cu": 2.43}, "its_most_stretched_bond": "Hf–Cl, by 8%", "bader_charge_of_the_bound_molecule_e": -0.3, "binding_energy_eV": {"r²SCAN+rVV10": -1.24, "rev-vdW-DF2": -0.72, "optB88-vdW": -0.78, "spread": "0.52 eV (42%)"}, "vibrations": "calculated", "desorption": {"log10_prefactor_per_second_at_250_C": 16.5, "log10_rate_constant_per_second": {"r²SCAN+rVV10": [3.0, 5.6, 7.4], "rev-vdW-DF2": [9.2, 10.6, 11.6], "optB88-vdW": [8.5, 10.1, 11.1], "spread": [6.2, 5.0, 4.2]}}}, "fastest_reaction_by_r²SCAN+rVV10_at_250_C": {"equation": "HfCl₄ → HfCl₃* + Cl*", "doubts": ["Some of these results are doubtful; see the notes after them."], "sort": "scission of its Hf–Cl bond", "lengths_at_its_top_Å": {"Hf–Cl, parting": 2.95}, "bader_charge_of_the_gas's_atoms_at_its_end_e": -0.21, "reaction_energy_eV": {"r²SCAN+rVV10": -1.19, "rev-vdW-DF2": -0.71, "optB88-vdW": -0.77, "spread": "0.48 eV (40%)"}, "vibrations": "calculated", "log10_prefactor_per_second_at_250_C": 12.8, "notes_on_the_results": {"doubts": ["By r²SCAN+rVV10 at 250 °C its product mostly falls back, so its rate rests on the assumed further step, and would be higher if that is quicker, as when its parts move apart on the metal or one of them desorbs."]}}}, "HfO₂": {"cell": "1.19 nm², 105 atoms before the gas, 1×1 k-points and 540 eV", "whole_molecule": {"held_by": "2 bonds between its Hf and the face's O, 1 bond between its Cl and the face's Hf and 2 hydrogen bonds between its Cl and the face's H", "shortest_distances_Å": {"its Hf to the face's O": 2.13, "its Cl to the face's Hf": 2.75, "its Cl to the face's H": 2.24}, "its_most_stretched_bond": "Hf–Cl, by 9%", "bader_charge_of_the_bound_molecule_e": -0.12, "binding_energy_eV": {"r²SCAN+rVV10": -2.85, "rev-vdW-DF2": -2.36, "optB88-vdW": -2.59, "HSE06-D3(BJ)": -3.03, "ωB97M-V": -3.01, "spread": "0.67 eV (24%)"}, "vibrations": "calculated", "desorption": {"log10_prefactor_per_second_at_250_C": 17.6, "log10_rate_constant_per_second": {"r²SCAN+rVV10": [-15.0, -8.7, -4.5], "rev-vdW-DF2": [-9.2, -4.1, -0.6], "optB88-vdW": [-11.9, -6.3, -2.5], "HSE06-D3(BJ)": [-17.2, -10.5, -6.0], "ωB97M-V": [-16.9, -10.3, -5.9], "spread": [8.0, 6.4, 5.4]}}}, "fastest_reaction_by_r²SCAN+rVV10_at_250_C": {"equation": "O–H* + HfCl₄ → O–HfCl₃* + HCl", "sort": "exchange of its Cl with the face's O–H", "lengths_at_its_top_Å": {"O–H, parting": 1.39, "H–Cl, forming": 1.43, "Hf–O, forming": 1.88}, "reaction_energy_with_the_by_product_in_the_gas_eV": {"r²SCAN+rVV10": -1.53, "rev-vdW-DF2": -1.23, "optB88-vdW": -1.38, "HSE06-D3(BJ)": -1.68, "ωB97M-V": -1.65, "spread": "0.45 eV (29%)"}, "desorption_barrier_of_the_by_product_eV": {"r²SCAN+rVV10": 0.39, "rev-vdW-DF2": 0.37, "optB88-vdW": 0.41, "HSE06-D3(BJ)": 0.42, "ωB97M-V": 0.34, "spread": "0.08 eV (21%)"}, "vibrations": "calculated", "log10_prefactor_per_second_at_250_C": 12.5}, "other_reactions": [{"equation": "HfCl₄ → HfCl₃* + Cl*", "r²SCAN+rVV10": {"reaction_energy_eV": -2.65}, "notes_on_the_results": {"doubts": ["At 250 °C its product mostly falls back."]}}]}}, "inhibitor_on_the_clean_surfaces": {"Cu(111)": {"cell": "0.88 nm², 64 atoms before the gas, 4×4 k-points and 570 eV", "doubts": ["Some of these results are doubtful; see the notes after them."], "whole_molecule": {"held_by": "no bond or hydrogen bond, going by distances", "shortest_distances_Å": {"its N to the face's Cu": 2.35}, "its_most_stretched_bond": "Si–N, by 4%", "bader_charge_of_the_bound_molecule_e": -0.04, "binding_energy_eV": {"r²SCAN+rVV10": -1.13, "rev-vdW-DF2": -0.79, "optB88-vdW": -1.02, "spread": "0.34 eV (30%)"}, "vibrations": "calculated", "desorption": {"log10_prefactor_per_second_at_250_C": 19.3, "log10_rate_constant_per_second": {"r²SCAN+rVV10": [6.6, 9.0, 10.7], "rev-vdW-DF2": [10.7, 12.4, "at once"], "optB88-vdW": [7.9, 10.1, 11.6], "spread": [4.1, 3.4, null]}}}, "fastest_reaction_by_r²SCAN+rVV10_at_250_C": {"equation": "SiMe₂(C₂H₄CF₃)(NMe₂) → C₇H₁₅F₃NSi* + H*, by C–H scission", "doubts": ["Some of these results are doubtful; see the notes after them."], "sort": "scission of one of its C–H bonds", "lengths_at_its_top_Å": {"C–H, parting": 2.1}, "bader_charge_of_the_gas's_atoms_at_its_end_e": -0.3, "reaction_energy_eV": {"r²SCAN+rVV10": -0.41, "rev-vdW-DF2": -0.08, "optB88-vdW": -0.24, "spread": "0.33 eV (80%)"}, "vibrations": "calculated", "log10_prefactor_per_second_at_250_C": 13.4, "notes_on_the_results": {"doubts": ["By r²SCAN+rVV10 at 250 °C its H could return within a second, so its rate holds only if that H is carried off.", "On its path the molecule comes near its periodic image, so the values include that contact."]}}, "other_reactions": [{"equation": "SiMe₂(C₂H₄CF₃)(NMe₂) → SiMe₂(C₂H₄CF₃)* + NMe₂*", "doubts": ["Some of these results are doubtful; see the notes after them."], "r²SCAN+rVV10": {"reaction_energy_eV": -0.61}, "notes_on_the_results": {"doubts": ["At 250 °C its product mostly falls back.", "On its path the molecule comes near its periodic image, so the values include that contact."]}}], "notes_on_the_results": {"doubts": ["The bound molecule comes within 2.6 Å of its periodic image, so its energy includes that contact."]}}, "HfO₂": {"cell": "1.19 nm², 105 atoms before the gas, 1×1 k-points and 570 eV", "whole_molecule": {"held_by": "1 bond between its N and the face's Hf", "shortest_distances_Å": {"its N to the face's Hf": 2.68}, "its_most_stretched_bond": "Si–N, by 4%", "bader_charge_of_the_bound_molecule_e": 0.0, "binding_energy_eV": {"r²SCAN+rVV10": -1.37, "rev-vdW-DF2": -1.04, "optB88-vdW": -1.43, "HSE06-D3(BJ)": -1.44, "ωB97M-V": -1.51, "spread": "0.47 eV (34%)"}, "vibrations": "calculated", "desorption": {"log10_prefactor_per_second_at_250_C": 20.2, "log10_rate_constant_per_second": {"r²SCAN+rVV10": [5.5, 8.3, 10.2], "rev-vdW-DF2": [9.3, 11.4, 12.8], "optB88-vdW": [4.7, 7.6, 9.6], "HSE06-D3(BJ)": [4.6, 7.6, 9.6], "ωB97M-V": [3.7, 6.9, 9.0], "spread": [5.6, 4.5, 3.8]}}}, "fastest_reaction_by_r²SCAN+rVV10_at_250_C": {"equation": "O–H* + SiMe₂(C₂H₄CF₃)(NMe₂) → O–SiMe₂(C₂H₄CF₃)* + HNMe₂", "doubts": ["Some of these results are doubtful; see the notes after them."], "sort": "exchange of its NMe₂ with the face's O–H", "lengths_at_its_top_Å": {"O–H, parting": 2.09, "H–N, forming": 1.03, "Si–O, forming": 2.19}, "reaction_energy_with_the_by_product_in_the_gas_eV": {"r²SCAN+rVV10": -1.41, "rev-vdW-DF2": -1.15, "optB88-vdW": -1.4, "HSE06-D3(BJ)": -1.41, "ωB97M-V": -1.44, "spread": "0.29 eV (21%)"}, "vibrations": "calculated", "log10_prefactor_per_second_at_250_C": 12.2, "notes_on_the_results": {"doubts": ["Its saddle is that of one stage of the reaction, and wasn't joined to the reactants and the product, so a higher one may lie on the way."]}}, "other_reactions": [{"equation": "SiMe₂(C₂H₄CF₃)(NMe₂) → SiMe₂(C₂H₄CF₃)* + NMe₂*", "doubts": ["Some of these results are doubtful; see the notes after them."], "r²SCAN+rVV10": {"reaction_energy_eV": -0.72}, "notes_on_the_results": {"doubts": ["At 250 °C its product mostly falls back.", "One of its bonds parts where no saddle was located, so its saddle is that of another stage."]}}]}}, "inhibitor_layers": {"Cu(111)": {"no_layer": "No layer was built, since by r²SCAN+rVV10 the whole molecule leaves within a second even at 100 °C, and no reaction that was found would leave a lasting product within an hour at 1 kPa and up to 400 °C."}, "HfO₂": {"form": "a layer of SiC₅H₁₀F₃ from SiMe₂(C₂H₄CF₃)(NMe₂), held by Si–O bonds, in place of some of the face's H (SiMe₂(C₂H₄CF₃)(NMe₂) + H* → SiC₅H₁₀F₃* + C₂H₇N)", "molecules_in_the_cell": 2, "molecules_per_nm2": 1.7, "height_Å": 3.6, "bonds_to_the_face": {"Si–O": {"for_each_molecule": 1.0, "mean_Å": 1.64}}, "share_of_the_face_hidden_from_above": 0.74, "widest_opening_from_above_Å": 3.4, "widest_opening_with_one_missing_Å": 7.3, "face's_protons_left_in_the_cell": {"O–H": 6}, "energy_of_adding_the_first_eV": {"r²SCAN+rVV10": -1.41, "rev-vdW-DF2": -1.15, "optB88-vdW": -1.39, "HSE06-D3(BJ)": -1.4, "ωB97M-V": -1.44, "spread": "0.29 eV (21%)"}, "loss_by_heat": {"equation": "C₅H₁₀F₃OSi* + H* → C₅H₁₁F₃OSi", "note": "In r²SCAN+rVV10 its top is crossed far faster than this, and the rate is set by the escape of what leaves.", "reaction_energy_with_the_by_product_adsorbed_eV": {"r²SCAN+rVV10": 0.76, "rev-vdW-DF2": 0.65, "optB88-vdW": 0.7, "HSE06-D3(BJ)": 0.71, "ωB97M-V": 0.83, "spread": "0.18 eV (24%)"}, "reaction_energy_with_the_by_product_in_the_gas_eV": {"r²SCAN+rVV10": 2.44, "rev-vdW-DF2": 2.02, "optB88-vdW": 2.42, "HSE06-D3(BJ)": 2.33, "ωB97M-V": 2.57, "spread": "0.55 eV (23%)"}, "vibrations": "calculated", "log10_rate_per_molecule_per_second": {"r²SCAN+rVV10": [-8.5, -3.1, 0.5], "rev-vdW-DF2": [-3.5, 0.9, 3.8], "optB88-vdW": [-8.3, -3.0, 0.6], "HSE06-D3(BJ)": [-7.2, -2.1, 1.3], "ωB97M-V": [-10.1, -4.4, -0.6], "spread": [6.6, 5.3, 4.4]}}}}, "precursor_on_a_full_layer": {"HfO₂": {"note": "These take the layer as given, though r²SCAN+rVV10 doesn't show it to stay at 350 °C.", "cell": "1.19 nm², with 141 atoms in the slab and its layer, 1×1 k-points and a cutoff of 570 eV", "whole_molecule": {"held_by": "no bond or hydrogen bond, going by distances", "shortest_distances_Å": {"its Cl to the face's H": 2.67}, "height_of_its_Hf_above_the_undisturbed_layer's_highest_heavy_atom_Å": 0.0, "bader_charge_of_the_bound_molecule_e": 0.02, "binding_energy_eV": {"r²SCAN+rVV10": -0.6, "rev-vdW-DF2": -0.52, "optB88-vdW": -0.79, "HSE06-D3(BJ)": -0.8, "ωB97M-V": -0.69, "spread": "0.28 eV (47%)"}, "vibrations": "estimated", "desorption": {"log10_prefactor_per_second_at_250_C": 16.5, "log10_rate_constant_per_second": {"r²SCAN+rVV10": [10.6, 11.8, 12.5], "rev-vdW-DF2": [11.6, 12.5, "at once"], "optB88-vdW": [8.5, 10.0, 11.0], "HSE06-D3(BJ)": [8.3, 9.9, 10.9], "ωB97M-V": [9.6, 10.9, 11.8], "spread": [3.3, 2.6, null]}}}, "other_reactions": [{"equation": "O–[C₅H₁₀F₃Si]* + HfCl₄ → O–HfCl₃* + [C₅H₁₀F₃Si]Cl, where the inhibitor's group is in square brackets", "r²SCAN+rVV10": {"reaction_energy_with_the_by_product_in_the_gas_eV": 0.24}}]}}, "precursor_on_a_layer_with_one_molecule_missing": {"HfO₂": {"note": "These take the layer as given, though r²SCAN+rVV10 doesn't show it to stay at 350 °C.", "cell": "1.19 nm², with 123 atoms in the slab and its layer, 1×1 k-points and a cutoff of 570 eV", "whole_molecule": {"held_by": "bonding of its Hf to the face's O and hydrogen bonding of its Cl to the face's H", "shortest_distances_Å": {"its Cl to the face's H": 2.17, "its Hf to the face's O": 1.96}, "height_of_its_Hf_above_the_undisturbed_layer's_highest_heavy_atom_Å": -3.2, "bader_charge_of_the_bound_molecule_e": -0.2, "binding_energy_eV": {"r²SCAN+rVV10": -2.17, "rev-vdW-DF2": -1.78, "optB88-vdW": -2.08, "HSE06-D3(BJ)": -2.46, "ωB97M-V": -2.3, "spread": "0.68 eV (31%)"}, "vibrations": "estimated", "desorption": {"log10_prefactor_per_second_at_250_C": 19.5, "log10_rate_constant_per_second": {"r²SCAN+rVV10": [-6.4, -1.4, 1.9], "rev-vdW-DF2": [-1.8, 2.3, 5.1], "optB88-vdW": [-5.4, -0.6, 2.6], "HSE06-D3(BJ)": [-9.9, -4.3, -0.5], "ωB97M-V": [-8.0, -2.7, 0.9], "spread": [8.1, 6.6, 5.6]}}}, "fastest_reaction_by_r²SCAN+rVV10_at_250_C": {"equation": "O–H* + HfCl₄ → O–HfCl₃* + HCl", "doubts": ["Some of these results are doubtful; see the notes after them."], "sort": "exchange of its Cl with the face's O–H", "lengths_at_its_top_Å": {"O–H, parting": 1.15, "H–Cl, forming": 1.63, "Hf–O, forming": 2.0}, "reaction_energy_with_the_by_product_in_the_gas_eV": {"r²SCAN+rVV10": -1.06, "rev-vdW-DF2": -0.72, "optB88-vdW": -0.95, "HSE06-D3(BJ)": -1.22, "ωB97M-V": -1.27, "spread": "0.55 eV (52%)"}, "desorption_barrier_of_the_by_product_eV": {"r²SCAN+rVV10": 0.45, "rev-vdW-DF2": 0.4, "optB88-vdW": 0.49, "HSE06-D3(BJ)": 0.49, "ωB97M-V": 0.44, "spread": "0.09 eV (20%)"}, "vibrations": "calculated and from the clean face and estimated", "log10_prefactor_per_second_at_250_C": 13.1, "notes_on_the_results": {"doubts": ["Its saddle wasn't followed down to the reactants and the products."]}}, "other_reactions": [{"equation": "HfCl₄ → HfCl₃* + Cl*", "doubts": ["Some of these results are doubtful; see the notes after them."], "r²SCAN+rVV10": {"reaction_energy_eV": -2.23}, "notes_on_the_results": {"doubts": ["At 250 °C its product mostly falls back.", "Its saddle is so flat that the precursor's and the reacting atoms' vibrations show no unstable mode, so it may be only a shoulder.", "Other bonds changed too, or an inhibitor was pushed up, and the energies include that."]}}, {"equation": "O–[C₅H₁₀F₃Si]* + HfCl₄ → O–HfCl₃* + [C₅H₁₀F₃Si]Cl, where the inhibitor's group is in square brackets", "doubts": ["Some of these results are doubtful; see the notes after them."], "r²SCAN+rVV10": {"reaction_energy_with_the_by_product_in_the_gas_eV": -0.12}, "notes_on_the_results": {"doubts": ["Other bonds changed too, or an inhibitor was pushed up, and the energies include that."]}}]}}, "comparison": {"about": "These are calculated steps on ideal slabs, and no forecast of whether or where a film grows, even where the methods agree. A rule that we built on such steps called 22 of 50 published cases of selective deposition rightly (44%), where always saying “no selectivity” gets 25. What follows comes from the same states as the rates above. The precursor's uptake is how often an empty site gains it for at least a second. Where the bound molecule stays that long, every collision is assumed to count, less any that a calculated saddle before that state turns back. Otherwise it's the collisions times the chance of its likeliest reaction that leaves its central atom there. It has a range where a product can fall back or carry that atom off, or where the whole molecule, if it ignored its neighbours, would fill most sites but leaves within a second, as the further step that uses that state up takes a second or no time. Where r²SCAN+rVV10 has a by-product leave within that second, its calculated exit is the further step, and gives no range. By our own criterion the inhibitor stays where a lone molecule takes the layer's form within 100 s at 100 Pa, and then can't return to the gas within a second. A form that loses an H to a metal, or an acidic one to a bare metallic nitride's N or a metal's adsorbed O (whose hop to the metal is assumed), stays instead unless it's over 0.2 eV uphill in free energy, with that H adsorbed or gone as H₂ at 0.1 Pa, and always where we lack the H's energy. The layer is then taken to be complete, unless heat removes one of its molecules, or takes one over the top of a scission on a metal (other than a β hydrogen's), within a second, which may only thin it, and the precursor then has no rate. Nor has it where a form that wouldn't last crosses such a top, or loses one of two fragments other than H, sooner than it returns to the gas. Otherwise, where no form stays the surface is taken to be clean, though a few molecules may still break there, and where only another form does, whose layer wasn't calculated, the precursor has no rate. A layer is full by our own cut-off on what a further molecule gains, and a missing molecule's site is as it was before the inhibitor came. Further bonds, cross-links and reactions of a molecule's leftover ligands are left out, and only a few sorts of loss were searched. A form that has given off a by-product is assumed not to return, though on a hydroxylated oxide it might, by taking a neighbouring OH's proton.", "the_inhibitor's_fate": {"Cu(111)": {"r²SCAN+rVV10": ["reacts too slowly to stay", "doesn't stay", "doesn't stay"], "rev-vdW-DF2": ["reacts too slowly to stay", "doesn't stay", "doesn't stay"], "optB88-vdW": ["reacts too slowly to stay", "doesn't stay", "doesn't stay"]}, "HfO₂": {"r²SCAN+rVV10": ["stays", "stays", "thins or decomposes"], "rev-vdW-DF2": ["stays", "reacts too slowly to stay", "reacts too slowly to stay"], "optB88-vdW": ["stays", "stays", "thins or decomposes"], "HSE06-D3(BJ)": ["stays", "stays", "thins or decomposes"], "ωB97M-V": ["stays", "stays", "stays"]}}, "log10_of_the_precursor's_uptake_on_Cu(111)_over_that_on_HfO₂": {"without the inhibitor": {"r²SCAN+rVV10": ["-3.0 to 0.0", "-5.5 to 0.0", "-7.2 to 0.0"], "rev-vdW-DF2": ["-8.8 to 0.0", "-10.2 to 0.0", "-11.1 to -0.1"], "optB88-vdW": ["-8.1 to 0.0", "-9.6 to 0.0", "-10.6 to 0.0"], "spread": [5.8, 4.7, 3.9]}}, "at_250_C": {"the inhibitor": "By r²SCAN+rVV10, on Cu(111) the inhibitor doesn't stay, and on HfO₂ it stays. On HfO₂ one more molecule would still lower the free energy, by about 0.6 eV, so a real layer may be denser, and may block better. On HfO₂ no rate is given for the layer's loss by H₂O. By rev-vdW-DF2, on HfO₂ it reacts too slowly to stay. The film's own surface is like HfO₂, so in this model further doses of the inhibitor would fare on the film as they do there.", "without the inhibitor": "By r²SCAN+rVV10, on Cu(111) the precursor is taken up by reacting (HfCl₄ → HfCl₃* + Cl*), at about 10^-1 s⁻¹, or at about 10^4 s⁻¹ if that product, which can fall back, is used up at once. On HfO₂ the precursor binds by 2.8 eV and stays, and is assumed to be taken up at every collision, which is an upper limit, as any barrier on its way in is left out. Its calculated uptake is left undecided between the two by all 3 methods."}}, "run_times": {"about": "Measured hours of all the calculations that this pair draws on, most of which other records share. A card is a GPU.", "programs": ["dft", "dft", "PET-MAD-S 1.6.0", "dft-python", "simple-dftd3 1.7"], "r²SCAN+rVV10": {"core_hours": 1213.55}, "rev-vdW-DF2": {"core_hours": 63.61}, "optB88-vdW": {"core_hours": 66.53}, "HSE06-D3(BJ)": {"core_hours": 126.94, "card_hours": 0.06}, "ωB97M-V": {"core_hours": 504.43, "card_hours": 0.16}, "searches, and other runs": {"core_hours": 641.03, "card_hours": 0.25}}}